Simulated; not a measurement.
{"formula": "CoSi", "space_group": "Pm-3m", "property": "surface energy and work function", "of": {"face": "(1 1 0)", "termination": "CoSi, with CoSi at 1.95 Å beneath it as cut"}, "method": {"name": "r²SCAN on a slab", "program": "dft", "known_error": "In our r²SCAN tests on four faces of Fe and Ni, work functions were 0.25 to 1.0 eV too low, and Fe's mean surface energy matched measurement; other magnets' are untested."}, "notes": ["The slab was started in the crystal's magnetic order, and no other was tried at the face.", "The surface stress is rough: in our test on one face of a metal, it went from 0.8 to 1.9 N/m with the mesh and the thickness.", "The moments are sizes, for each element's outermost atoms, however deep those lie. Each is within a sphere whose radius is about 0.4 of its atom's shortest bond, so a change in that bond at the face changes the value by that alone.", "The cut breaks 37.0 Co–Si (2.39 Å) and 18.5 Co–Co (2.76 Å) bonds per nm², for the two new faces together.", "The slab is bare and stoichiometric. A learned potential (PET-OMat) chose its cut and starting positions, from which r²SCAN relaxed it. A reconstruction may have been missed, and no other thickness was tried.", "The remaining notes are on the crystal's structure and ground state.", "A real form can lie above another if it is made at high pressure or temperature. DFT can also misrank two forms, as r²SCAN puts rutile above anatase, and hcp Co above bcc.", "r²SCAN puts the magnetic metals Cr, Fe and Co too low in energy beside many of their compounds, so one that has been made can seem unstable, most of all where that element is among its competing phases.", "r²SCAN can give a metal moments that are too large, or that the real one lacks, and can choose the wrong order."], "caution": "The crystal's structure or ground state is in some doubt; see the notes after the results.", "values": {"surface_energy_J_per_m2": 1.02, "work_function_eV": 4.86, "tensile_surface_stress_averaged_over_directions_N_per_m": 5.9, "outer_atoms_move_out_from_slab_middle_A": {"Si": 0.07, "Co": -0.12}, "moment_within_spheres_of_topmost_atoms_μB": {"Co": 0.76}, "their_moment_within_spheres_in_the_crystal_μB": {"Co": 0.97}}, "measured": ["Measured on CoSi (P213): work function 4.87 eV (polycrystal)."], "structure": {"cell": {"a": 2.763}, "sites": [["Co", "1a", 0, 0, 0], ["Si", "1b", 0.5, 0.5, 0.5]], "relaxed_in": "r²SCAN", "starting_structure": "a calculated one from the Materials Project", "slab": {"atoms": 14, "thickness_A": 13.7, "surface_cell": {"a": 2.76, "b": 3.91, "gamma": 90.0}}}, "ground_state": {"method": "r²SCAN", "program": "dft", "energy_above_hull_meV_per_atom": 154, "magnetic_order": "ferromagnetic"}, "notes_on_the_results": {"notes": ["The remaining notes are on the crystal's structure and ground state.", "The crystal lies 154 meV per atom above another structure of this formula, a measured one (COD 1010036) in space group P2_13."]}, "run_times": {"this_property": ["The learned potential PET-OMat, first guess at the structure, which DFT may not use (2 atoms): 11 s on 4 vCPUs (AMD EPYC).", "The learned potential PET-OMat, screening and relaxations of candidate slabs, 3 runs (at most 96 atoms): from 18 s (1 face) to 41 s (7 faces) on 16 vCPUs (AMD EPYC), summing to 79 s.", "r²SCAN relaxation in a fixed cell, 4 runs (spin-polarised, cell with vacuum): from 21 s (14 atoms, 140 k-points, 5 steps) to 74 s (28 atoms, 60 k-points, 8 steps) on 16 vCPUs (AMD EPYC), summing to 3.2 min.", "r²SCAN single point, 4 runs (spin-polarised): from 18 s (2 atoms, 9,520 k-points) to 96 s (4 atoms, 4,592 k-points) on 4 vCPUs (AMD EPYC), summing to 3.0 min.", "r²SCAN single point, 3 runs (spin-polarised, cell with vacuum): from 45 s (24 atoms, 196 k-points) to 76 s (28 atoms, 112 k-points) on 16 vCPUs (AMD EPYC), summing to 3.1 min.", "Together these used 2.3 vCPU-hours.", "These runs were for 4 cuts of its faces together."]}}